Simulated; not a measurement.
{"formula": "Sc2Te3", "space_group": "R-3c", "property": "Bader charges", "method": {"name": "r²SCAN+rVV10, with Bader's analysis of the density", "program": "our DFT code", "known_error": "In our tests on over 100 crystals, our DFT code's and VASP's mean charges of an element differed by 0.01 e in the median, and by about 0.3 e at most, in perchlorates, where our DFT code's match a calculation with all the electrons."}, "notes": ["A Bader charge is not an oxidation state: in a salt it's usually smaller, and in an alloy it also counts how the atoms share the space.", "Our own script averages the atoms' charges, and gives any maximum of the density on a bond between two like atoms of a non-metal or metalloid to those atoms.", "The values leave out spin–orbit coupling.", "The remaining notes are on the crystal's structure and ground state.", "Without spin–orbit coupling, a narrow gap in r²SCAN+rVV10 of a compound of Sb, Te, Hg or Tl can be too wide as well as too narrow.", "With spin–orbit coupling a gap in r²SCAN+rVV10 is usually too narrow, so it needn't be nearer the real one than the gap without."], "values": {"mean_charges_e": {"Sc": 1.69, "Te": -1.13}, "mean_basin_volumes_Å3": {"Sc": 11.8, "Te": 42.2}}, "structure": {"cell": {"a": 7.229, "c": 19.929}, "sites": [["Sc", "12c", 0, 0, 0.1605], ["Te", "18e", 0.3217, 0, 0.25]], "relaxed_in": "r²SCAN+rVV10", "starting_structure": "a calculated one from the Alexandria database"}, "ground_state": {"method": "r²SCAN+rVV10", "program": "our DFT code", "energy_above_hull_meV_per_atom": 37, "magnetic_order": "none"}, "notes_on_the_results": {"notes": ["The remaining notes are on the crystal's structure and ground state.", "The crystal lies 37 meV per atom above another structure of this formula, a measured one (COD 9008008) in space group Fddd."]}, "run_times": {"this_property": ["Our DFT code, r²SCAN+rVV10 single point with Bader charges (10 atoms, 5×5×5 k-mesh): 21 s on 4 vCPUs (AMD EPYC)."]}}